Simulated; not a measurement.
{"formula": "Ca8Au2Zn", "space_group": "Cm", "property": "Bader charges", "method": {"name": "r²SCAN, with Bader's analysis of the density", "program": "our DFT code", "known_error": "In our tests on over 100 crystals, our DFT code's and VASP's mean charges of an element differed by 0.01 e in the median, and by about 0.3 e at most, in perchlorates, where our DFT code's match a calculation with all the electrons."}, "notes": ["Sites are numbered by element in the order of the structure's list, and are given only where an element's atoms differ by 0.05 e or more.", "A Bader charge is not an oxidation state: in a salt it's usually smaller, and in an alloy it also counts how the atoms share the space.", "Our own script averages the atoms' charges, and gives any maximum of the density on a bond between two like atoms of a non-metal or metalloid to those atoms.", "Electrons between the atoms, as in an electride, count as an atom's unless the density has a maximum there.", "The values leave out spin–orbit coupling."], "values": {"mean_charges_e": {"Ca": 1.11, "Au": -3.13, "Zn": -2.62}, "charges_of_unlike_sites_e": {"Ca1": 1.21, "Ca2": 1.19, "Ca3": 1.18, "Ca4": 1.02, "Ca5": 1.05}, "mean_basin_volumes_Å3": {"Ca": 21.2, "Au": 62.5, "Zn": 63.0}}, "structure": {"cell": {"a": 9.222, "b": 13.401, "c": 6.006, "beta": 105.44}, "sites": [["Ca", "2a", 0, 0, 0], ["Ca", "2a", 0.2636, 0, 0.6179], ["Ca", "4b", 0.1291, 0.2683, 0.8059], ["Ca", "4b", 0.3296, 0.369, 0.3932], ["Ca", "4b", 0.4314, 0.1316, 0.2087], ["Au", "4b", 0.1325, 0.1853, 0.3109], ["Zn", "2a", 0.6319, 0, 0.9323]], "relaxed_in": "r²SCAN", "starting_structure": "a calculated one from the Alexandria database"}, "ground_state": {"method": "r²SCAN", "program": "our DFT code", "energy_above_hull_meV_per_atom": 68, "magnetic_order": "none"}, "run_times": {"this_property": ["Our DFT code, r²SCAN single point with Bader charges (11 atoms, 288 k-points): 18 s on 16 vCPUs (AMD EPYC)."]}}